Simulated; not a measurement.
{"formula": "ThCl4", "space_group": "I4_1/a", "property": "band gap under pressure", "method": {"name": "r²SCAN+rVV10, from cells of slightly less and more volume with the shape and atoms relaxed, at 0 K", "program": "dft", "known_error": "In our tests of r²SCAN on nine mostly stiff crystals without moments, the gap's dE/d ln V was on average 1.0 eV from the measured one and its dE/dP 7 meV per GPa, though a soft crystal's error per GPa can be many times that."}, "notes": ["The slopes leave out spin–orbit coupling, which can change them.", "The remaining notes are on the crystal's structure and ground state.", "The gap of a halide in r²SCAN+rVV10 is typically 25 to 35% too narrow, by our tests."], "caution": "Some of these results are doubtful; see the notes after them.", "values": {"gap_slope_with_pressure_meV_per_GPa": 12.5, "gap_slope_with_log_volume_eV": -0.36, "least_direct_gap_slope_with_log_volume_eV": -0.4, "hydrostatic_bulk_modulus_GPa": 28.5}, "structure": {"origin_choice": 2, "cell": {"a": 6.379, "c": 12.963}, "sites": [["Th", "4a", 0, 0.25, 0.125], ["Cl", "16f", 0.1624, 0.0266, 0.2981]], "relaxed_in": "r²SCAN+rVV10", "starting_structure": "a calculated one from the Materials Project"}, "ground_state": {"method": "r²SCAN+rVV10", "program": "dft", "energy_above_hull_meV_per_atom": 0, "band_gap_eV": 4.18, "band_gap_with_spin_orbit_eV": 4.09, "magnetic_order": "none"}, "notes_on_the_results": {"notes": ["With 2% less and more volume (steps of 0.02 in ln V), and the shape and atoms relaxed, the pressure changes by +0.60 and −0.54 GPa, which is a bulk modulus of 28.5 GPa. Each 1% of volume changes a by 0.48% and c by 0.05%.", "The r²SCAN+rVV10 gap changes by +6 meV when squeezed and by −8 meV when stretched, so dE/d ln V is −0.36 eV and dE/dP is 12.5 meV per GPa.", "The least direct gap changes by +7 meV when squeezed and by −9 meV when stretched, so its dE/d ln V is −0.40 eV and its dE/dP is 14.0 meV per GPa.", "A slope of under 1 eV in the volume is within the method's error, so even its sign is unsure."]}, "run_times": {"this_property": ["r²SCAN+rVV10 relaxation in a fixed cell, 5 runs (10 atoms, 128 k-points): from 4 s (1 step) to 11 s (3 steps) on 16 vCPUs (AMD EPYC), summing to 40 s.", "r²SCAN+rVV10 single point with band energies, 3 runs (10 atoms, 32 k-points, bands at 39 k-points): 9 to 10 s each on 4 vCPUs (AMD EPYC), summing to 29 s.", "Together these used 13 vCPU-minutes."]}}